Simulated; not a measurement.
{"property": "core-level binding energies and their shifts (XPS)", "molecule": "Ta(NtBu)(NMe2)3", "molecule_name": "(tert-butylimido)tris(dimethylamido)tantalum", "structure_from": "One conformer of a single free molecule, which r²SCAN+rVV10 in our DFT code relaxed from the learned potential OrbMol's. Some such vapours are largely dimers, and some of these compounds may never have been made.", "series": ["Core levels of compounds of Ta, as free molecules, changing the ligands"], "definition": "A binding energy is the energy that takes one electron out of that atom's core shell, with the other electrons relaxed and the nuclei held, as in the main line of an X-ray photoelectron spectrum (XPS). It counts from the vacuum level. A shift is this line less the other, so that a positive one is a higher binding energy. Its initial-state part is the change in the depth of the shell's Kohn–Sham level without a hole, and its final-state part is the rest, which is negative where the hole is better screened. Satellites, multiplets and vibrations are left out.", "method": "Plane-wave PAW DFT in VASP 6.6.1, in r²SCAN, HSE06, RPBE and PBEsol, all on that one structure, with a cutoff of 450 eV, real-space projectors, Gaussian smearing of 0.05 eV and a cube 19 Å wide, with the Coulomb kernel cut off. The PAW files are Ta_pv, C, N_GW and H. Each energy is the difference of two self-consistent total energies, with and without the hole (ΔSCF). The hole is spherical and has no spin, and the rest of the core is frozen. The runs have no spin. The electron leaves the molecule. With a hole the bands' fillings are held, with few or no empty bands, so VASP's warnings of too few bands and of their order are expected. The energy is minimised until a step gains under 3 meV, or for at most 40 steps (twice, if those still gain over 30), in PBEsol from the ground state's orbitals, and then in each other functional from the last one's. That aims at the state which grows out of the ground state, though where the hole pulls an empty level down, electrons can drift into it. Charges are Bader's, from critic2, and count the hole's own. They're only a rough guide to a shift, since a hole makes its atom's basin swell, and the border between two atoms of one element moves easily.", "scale": "The calculation gives only differences, so each functional is made to match one measured line of each element, which no shift depends on: Ta 4f7/2 at 21.6 eV from the Fermi level in tantalum (as given by the X-Ray Data Booklet), with HSE06 made to match r²SCAN on TaCl5 gas instead; C 1s at 290.84 eV in CH4 gas (as given by Wang and Chong, 2025); N 1s at 405.52 eV in NH3 gas (as given by Jana and Herbert, 2023). ", "known_errors": "Our lab check was on free molecules. r²SCAN missed 90 measured shifts between two gases or two atoms of one by 0.14 eV on average, or 7% of their mean size (HSE06 by 0.16 eV, RPBE by 0.21 eV and PBEsol by 0.17 eV), and by 0.8 at most, and had the right sign in 86 of the 86 of 0.2 eV or more. That met our own marks. It didn't cover all of this molecule's elements. A transition metal's own line in a compound is less sure: r²SCAN missed 6 measured shifts of Ti, Cr, Fe and Co between gases by 0.45 eV on average, or 18% (HSE06 by 0.30 eV). The scale of Ta is set in a metallic crystal, and carries over to other materials less well. On such scales r²SCAN's binding energies of gases were off from measurements by -0.1 to +0.1 eV for Sn, -1.2 to -0.3 eV for Ti, -1.1 to -0.3 eV for Cr, +0.3 to +0.4 eV for Fe and +0.2 to +0.9 eV for Co (at most 0.3%), and no other element was tested. A distance between such a line and another element's has that error too, and shifts between like compounds should be surer. On the molecules by which we chose the PAW files, r²SCAN's shifts differed on average from those of all-electron PySCF, whose whole core relaxes, by 0.19 eV for Ta (6%; 3 molecules; 0.07 eV in the final-state part alone), 0.05 eV for C (1%; 10 molecules; 0.03 eV in the final-state part alone) and 0.04 eV for N (1%; 8 molecules; 0.02 eV in the final-state part alone). A line also depends on its structure: bonds 0.02 Å shorter moved one molecule's Hf 4f by 0.22 eV.", "lines": [{"line": "Ta 4f7/2", "atom": "Ta1", "which_is": "Ta bonded to 4 N", "atoms_like_it_with_itself": 1, "bond_lengths_ang": {"N": [1.78, 2.0, 2.0, 2.0]}, "binding_energy_eV": {"r²SCAN": 29.01, "HSE06": 28.9, "RPBE": 28.66, "PBEsol": 28.61}, "shifts": [{"from": "free TaCl5's Ta bonded to 5 Cl", "eV": {"r²SCAN": -4.83, "HSE06": -4.95, "RPBE": -4.64, "PBEsol": -4.64}, "initial-state_part_in_r²SCAN_eV": -4.66, "final-state_part_in_r²SCAN_eV": -0.17}], "in_r²SCAN": {"bader_charge_without_and_with_the_hole_e": [2.4, 2.17]}}, {"line": "C 1s", "atom": "C2", "which_is": "C bonded to 3 H and C", "atoms_like_it_with_itself": 3, "bond_lengths_ang": {"H": [1.09, 1.09, 1.09], "C": [1.53]}, "binding_energy_eV": {"r²SCAN": 289.76, "HSE06": 289.79, "RPBE": 289.74, "PBEsol": 289.81}, "shifts": [{"from": "free CH4's C bonded to 4 H", "eV": {"r²SCAN": -1.08, "HSE06": -1.05, "RPBE": -1.1, "PBEsol": -1.03}, "initial-state_part_in_r²SCAN_eV": -0.04, "final-state_part_in_r²SCAN_eV": -1.04}], "in_r²SCAN": {"bader_charge_without_and_with_the_hole_e": [0.0, -1.11]}}, {"line": "C 1s", "atom": "C3", "which_is": "C bonded to N and 3 C", "atoms_like_it_with_itself": 1, "bond_lengths_ang": {"N": [1.43], "C": [1.53, 1.53, 1.53]}, "binding_energy_eV": {"r²SCAN": 290.89, "HSE06": 290.96, "RPBE": 290.82, "PBEsol": 291.01}, "shifts": [{"from": "free CH4's C bonded to 4 H", "eV": {"r²SCAN": 0.05, "HSE06": 0.12, "RPBE": -0.02, "PBEsol": 0.17}, "initial-state_part_in_r²SCAN_eV": 1.5, "final-state_part_in_r²SCAN_eV": -1.45}], "in_r²SCAN": {"bader_charge_without_and_with_the_hole_e": [0.5, -0.63]}}, {"line": "N 1s", "atom": "N4", "which_is": "N bonded to C and Ta", "atoms_like_it_with_itself": 1, "bond_lengths_ang": {"C": [1.43], "Ta": [1.78]}, "binding_energy_eV": {"r²SCAN": 401.7, "HSE06": 401.76, "RPBE": 401.62, "PBEsol": 401.91}, "shifts": [{"from": "free NH3's N bonded to 3 H", "eV": {"r²SCAN": -3.82, "HSE06": -3.76, "RPBE": -3.9, "PBEsol": -3.61}, "initial-state_part_in_r²SCAN_eV": -0.95, "final-state_part_in_r²SCAN_eV": -2.87}], "in_r²SCAN": {"bader_charge_without_and_with_the_hole_e": [-1.3, -1.15]}}, {"line": "C 1s", "atom": "C5", "which_is": "C bonded to 3 H and N", "atoms_like_it_with_itself": 6, "bond_lengths_ang": {"H": [1.09, 1.1, 1.1], "N": [1.45]}, "binding_energy_eV": {"r²SCAN": 290.8, "HSE06": 290.82, "RPBE": 290.71, "PBEsol": 290.77}, "shifts": [{"from": "free CH4's C bonded to 4 H", "eV": {"r²SCAN": -0.04, "HSE06": -0.02, "RPBE": -0.13, "PBEsol": -0.07}, "initial-state_part_in_r²SCAN_eV": 0.9, "final-state_part_in_r²SCAN_eV": -0.94}], "in_r²SCAN": {"bader_charge_without_and_with_the_hole_e": [0.4, -0.73], "range_of_the_like_atoms'_initial-state_shifts_from_this_one_eV": [-0.01, 0.32]}}, {"line": "N 1s", "atom": "N6", "which_is": "N bonded to 2 C and Ta", "atoms_like_it_with_itself": 3, "bond_lengths_ang": {"C": [1.45, 1.45], "Ta": [2.0]}, "binding_energy_eV": {"r²SCAN": 403.18, "HSE06": 403.22, "RPBE": 403.12, "PBEsol": 403.34}, "shifts": [{"from": "free NH3's N bonded to 3 H", "eV": {"r²SCAN": -2.34, "HSE06": -2.3, "RPBE": -2.4, "PBEsol": -2.18}, "initial-state_part_in_r²SCAN_eV": -0.01, "final-state_part_in_r²SCAN_eV": -2.33}], "in_r²SCAN": {"bader_charge_without_and_with_the_hole_e": [-1.29, -1.19]}}], "agreement_of_the_functionals": {"shifts_whose_sign_they_agree_on": 4, "shifts_whose_sign_they_disagree_on": 0, "other_shifts_within_0.1_eV_of_zero_in_one_or_more": 2, "their_mean_span": "0.20 eV, or 10% of the shifts' mean size"}, "structure": {"about": "In Å. The atoms with lines are numbered.", "atoms": ["Ta1 0.00 0.00 0.00", "C2 -3.90 -0.63 0.59", "C3 -2.68 -1.48 0.97", "N4 -1.48 -0.82 0.53", "C5 -1.78 2.20 -1.31", "N6 1.01 0.62 1.61", "C -2.78 -2.85 0.29", "C -2.63 -1.66 2.49", "H -2.83 -2.73 -0.79", "H -3.68 -3.38 0.62", "H -1.91 -3.46 0.54", "H -4.83 -1.12 0.90", "H -3.93 -0.48 -0.49", "H -3.84 0.35 1.07", "H -2.54 -0.69 2.98", "H -3.54 -2.14 2.85", "H -1.78 -2.27 2.77", "C 0.50 2.12 -2.03", "N -0.50 1.56 -1.14", "H 0.20 2.04 -3.08", "H 0.68 3.18 -1.82", "H 1.46 1.60 -1.93", "H -2.52 1.76 -0.64", "H -2.15 2.10 -2.34", "H -1.72 3.28 -1.09", "C 1.99 1.67 1.46", "C 0.85 0.21 2.99", "H 2.07 2.00 0.42", "H 2.99 1.35 1.79", "H 1.72 2.56 2.06", "H 0.11 -0.57 3.08", "H 1.80 -0.16 3.40", "H 0.54 1.06 3.62", "C 0.72 -2.56 -1.63", "N 1.10 -1.29 -1.05", "C 2.52 -1.03 -1.21", "H -0.34 -2.74 -1.48", "H 0.93 -2.58 -2.71", "H 1.28 -3.39 -1.17", "H 2.81 -0.09 -0.73", "H 3.13 -1.82 -0.76", "H 2.80 -0.96 -2.27"]}, "run_times": ["the ground state of a molecule in VASP, in PBEsol and then RPBE and then r²SCAN and then HSE06 (42 atoms): 572 s on 16 vCPUs (AMD EPYC).", "a core hole of a molecule in VASP, in PBEsol and then RPBE and then r²SCAN and then HSE06, 6 runs (42 atoms): 350 to 433 s each on 16 vCPUs (AMD EPYC, Intel Xeon)."]}